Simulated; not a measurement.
{"formula": "Sc4CoBi", "space_group": "C2/c", "property": "magnetic ground state among collinear orders", "method": {"name": "r²SCAN", "program": "dft", "known_error": "On metals of V to Ni other than oxides and halides in our tests, it told rightly whether a magnet has a net moment or is an antiferromagnet in 82 of 96, made strong magnets' net moments 14% too large on average, and gave moments to 13 of 22 that have no magnetic order. Its competing phases and elements may have used any of our builds. Put on one zero, their energies agreed within 0.13 meV per atom in nine of ten, but about one magnetic run in fifty ended in another state."}, "notes": ["The moments are spins alone, and a site's is that within a sphere whose radius is about 0.4 of its atom's shortest bond.", "A label such as Sc1 counts that element's sites, in the structure's order.", "The values with spin–orbit coupling rest on a further run, with no atom moved and the spins started along c. All the others leave it out.", "Moments that are too large can reverse the polarisation's sign, as they do in iron.", "r²SCAN puts the magnetic metals Cr, Fe and Co too low in energy beside many of their compounds, so one that has been made can seem unstable, most of all where that element is among its competing phases.", "In our tests r²SCAN made most magnetic metals' net moments too large, a few by over half. A weak moment can be several times too large, and even a large one may not be real."], "caution": "Some of these results are doubtful; see the notes after them.", "values": {"magnetic_order": "ferromagnetic", "kind_of_order_is_decided_in_this_method": false, "net_moment_μB_per_formula_unit": 0.24, "magnetisation_T": 0.02, "site_moments_μB": {"Sc1": 0.06, "Co": -0.16}, "spin_polarisation_at_fermi_level_percent": -29, "with_spin_orbit": {"net_spin_moment_μB_per_formula_unit": 0.21}, "without_it_on_the_same_k_points": {"net_spin_moment_μB_per_formula_unit": 0.21}, "list_of_orders": [{"order": "parallel spins", "energy_meV_per_magnetic_atom": 0}, {"order": "no moments", "energy_meV_per_magnetic_atom": 3.8}]}, "structure": {"cell": {"a": 8.368, "b": 12.502, "c": 5.614, "beta": 112.78}, "sites": [["Sc", "8f", 0.1063, 0.1632, 0.0664], ["Sc", "8f", 0.2298, 0.4286, 0.3554], ["Co", "4e", 0, 0.9998, 0.25], ["Bi", "4e", 0, 0.6291, 0.25]], "relaxed_in": "r²SCAN", "starting_structure": "a calculated one from the Alexandria database"}, "ground_state": {"method": "r²SCAN", "program": "dft", "energy_above_hull_meV_per_atom": 40}, "notes_on_the_results": {"notes": ["By their coarse meshes of k-points, the list's energies can be several meV off.", "The polarisation is averaged over about 0.1 eV, and is negative since it favours the minority spin.", "The magnetic order is undecided, since the lowest states are too close to rank with confidence. The values are for one of them. DFT often gives a metal weak moments that the real one lacks, so this one's may not be real.", "No state is clearly lower than this one, of those found from ten collinear starts. The list's distances and energies, per Co, are from rougher runs with fewer k-points, on the structure relaxed from parallel spins. With the two compared states relaxed and with the full k-points, the best other state lies 3.8 meV per Co higher. One rougher run, whose opposed spins are slight within the atomic spheres, ended 1.9 meV per Co below parallel spins, and isn't counted among the other states."]}}